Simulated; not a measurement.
{"formula": "Zr3Ru4In", "space_group": "R-3m", "property": "surface energy and work function", "of": {"face": "(1 0 -1 1)", "terminations": ["Ru, with Zr at 0.50 Å, Ru at 0.98 Å, Zr at 1.46 Å, Ru at 1.93 Å and Zr at 2.42 Å beneath it as cut", "In, with Ru at 0.50 Å beneath it as cut"]}, "method": {"name": "r²SCAN on a slab", "program": "dft", "known_error": "In our r²SCAN tests, work functions were 0.2 eV too low on average and up to 0.7 (37 faces of 16 crystals), and five elements' mean surface energies within 21% of measurement; compounds' are untested."}, "notes": ["The surface stress is rough: in our test on one face of a metal, it went from 0.8 to 1.9 N/m with the mesh and the thickness.", "The cut breaks 23.0 Zr–Ru (2.76 to 2.86 Å), 11.5 Ru–In (2.84 Å), 11.5 Ru–Ru (3.19 to 3.22 Å), 8.6 Zr–In (3.19 Å) and 5.8 Zr–Zr (3.29 Å) bonds per nm², for the two new faces together.", "The slab's two sides differ, so its energy and stress are their means, and any pair of numbers is in the order of the terminations.", "The slab is bare and stoichiometric. A learned potential (PET-OMat) chose its cut and starting positions, from which r²SCAN relaxed it, with its middle held. A reconstruction may have been missed, and no other thickness was tried."], "values": {"mean_surface_energy_J_per_m2": 2.37, "work_function_eV": [3.65, 4.06], "mean_tensile_surface_stress_averaged_over_directions_N_per_m": 2.1, "outer_atoms_move_out_from_slab_middle_A": [{"Ru": -0.28}, {"In": -0.03}]}, "structure": {"cell": {"a": 4.588, "c": 22.378}, "sites": [["Zr", "3a", 0, 0, 0], ["Zr", "6c", 0, 0, 0.246], ["Ru", "6c", 0, 0, 0.1213], ["Ru", "6c", 0, 0, 0.3731], ["In", "3b", 0, 0, 0.5]], "relaxed_in": "r²SCAN", "starting_structure": "a calculated one from the Alexandria database", "slab": {"atoms": 24, "thickness_A": 11.7, "surface_cell": {"a": 4.59, "b": 7.92, "gamma": 106.8}}}, "ground_state": {"method": "r²SCAN", "program": "dft", "energy_above_hull_meV_per_atom": 0, "magnetic_order": "none"}, "notes_on_the_results": {"notes": ["Another cut of this face gives 2.37 J/m²."]}, "run_times": {"this_property": ["The learned potential PET-OMat, first guess at the structure, which DFT may not use (8 atoms): 7 s on 4 vCPUs (Intel Xeon).", "The learned potential PET-OMat, screening and relaxations of candidate slabs, 4 runs (at most 112 atoms): from 31 s (1 face) to 1.9 min (15 faces) on 16 vCPUs, summing to 3.7 min.", "r²SCAN relaxation in a fixed cell (16 atoms, 64 k-points, cell with vacuum, 5 steps): 44 s on 4 vCPUs (Intel Xeon 6975P-C).", "r²SCAN relaxation in a fixed cell (32 atoms, 40 k-points, cell with vacuum, 5 steps): 4 s on one H100 GPU.", "r²SCAN relaxation in a fixed cell, 5 runs (cell with vacuum): from 59 s (24 atoms, 40 k-points, 5 steps) to 2.1 min (24 atoms, 64 k-points, 7 steps) on 16 vCPUs, summing to 6.7 min.", "r²SCAN single point, 7 runs: from 27 s (8 atoms, 1,296 k-points) to 5.1 min (48 atoms, 48 k-points, cell with vacuum) on 4 vCPUs, summing to 21 min.", "r²SCAN single point, 5 runs: from 40 s (8 atoms, 1,512 k-points) to 1.9 min (24 atoms, 84 k-points, cell with vacuum) on 16 vCPUs (Intel Xeon), summing to 7.1 min.", "Together these used 6.2 vCPU-hours and 4 s of an H100.", "These runs were for 7 cuts of its faces together."]}}